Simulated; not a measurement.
{"material": "amorphous Be₀.₇Hf₀.₃O₁.₃ on InGaAs₂", "family": "amorphous insulators on silicon, germanium and other cubic channels", "design": {"channel": "InGaAs2", "host": "Be", "guest": "Hf", "share": 0.3, "nitrogen": 0}, "what": "one periodic stack of amorphous Be₀.₇Hf₀.₃O₁.₃ and InGaAs₂(001), with two interfaces", "formula": "Be53Ga24Hf23In24As40O111", "method": "A stack is periodic, with two abrupt interfaces on InGaAs₂(001), and has no native oxide, interlayer, hydrogen or fixed charge. Both of the channel's faces end in Ga and In. The insulator has just enough extra anions to take the electrons of the faces' cut bonds. The channel is an unstrained, ordered cell of eight atoms, and not a random alloy. The insulator was melted and quenched between the faces by the learned potential PET-MAD, with every mass set to 25 u, under restraints that keep the channel whole, its back bonds free of anions, the anions apart and the film unpolarised. Then r²SCAN relaxed it for up to about eight steps at one k-point, with the channel's inner planes held, and lined up the two sides by the potentials at their atoms. The insulator's edges are medians over 6 cells of the glass alone, which PET-MAD quenched and r²SCAN relaxed. They are from PBE0 with 1/ε∞ of exact exchange, in one snapshot of PET-MAD's zero-point and 300 K vibrations. The channel's edges are HSE06's at r²SCAN's lattice, with the valence edge raised as spin–orbit coupling raises r²SCAN's. The code is our DFT code, but for the channel's lattice and spin–orbit shift and the glass's ε∞, which are VASP's.", "check_against_measurements": {"summary": "This method failed its check, against internal photoemission from one group on 12 channels and photoemission from seven groups on silicon. Between channels, a change in the insulator's conduction edge over the channel's valence edge was 0.68 eV off (root mean square), where 0.5 was allowed and predicting no change gives 0.70. A change of insulator was 0.69 eV off for electrons, against 0.64, and 0.87 for holes, against 0.92. Without silica, both were about twice as far off as predicting no change. Against internal photoemission, the conduction edges of insulators other than silica lay 0.5 eV too low on silicon, on average, and 0.5 eV too high on germanium. Barriers for holes were 0.7 eV too high on average, and Al₂O₃'s and HfO₂'s on silicon 0.9 to 2.3 eV too high. Nine of the alloy channels weren't compared, SiGe among them. The channel's gap, which the barrier for electrons subtracts, is unchecked, as are the density, the permittivity and the bonds.", "properties": {}}, "caveats": ["The potential feels no long-range field, and it sets where the ions near the interface end up, and so the interface's dipole. Melting eight pairs again in r²SCAN moved their mean barriers by up to 0.7 eV, and the standard errors leave that out.", "A stack has a gap if r²SCAN gives it over 0.3 eV at its one k-point. The others are averaged in, and the mean is unsound if they are the majority.", "By our own rule, a cell is partly crystallised if its cations' strongest Bragg peak is over half a perfect crystal's. Glassy ones have 0.15 to 0.4 of it, and some lie between.", "The hybrid's gaps of these glasses can miss those of real films by about 2 eV either way. Silica's is 9.9 eV against a measured 8.9 (Afanas'ev and Stesmans, 2000)."], "this_stack": {"electron_barrier_ev": 2.704, "hole_barrier_ev": 3.886, "r2scan_gap_at_one_k_point_ev": 1.455}, "mean_of_all_stacks": {"electron_barrier_ev": 3.339, "hole_barrier_ev": 3.252, "percent_with_a_gap": 100.0}, "partly_crystallised": false, "strongest_bragg_peak_of_the_cations": 0.15, "mean_atom_of_the_channel_faces": {"bonds_to_insulator_anions": 2.25, "bonds_to_insulator_cations": 0.312, "bonds_along_the_face": 0.0, "share_with_under_four_bonds": 0.062}, "largest_force_left_ev_angstrom": 0.102, "quench_ps": 14.7, "structure_from_learned_potential": {"lattice_angstrom": [[11.782, 0.0, 0.0], [0.0, 11.782, 0.0], [0.0, 0.0, 31.056]], "sites_fractional": [["Ga", 0.9622, 0.9857, 0.4567], ["In", 0.2985, 0.3153, 0.4719], ["Ga", 0.0155, 0.5106, 0.4629], ["In", 0.2402, 0.7549, 0.4788], ["Ga", 0.479, 0.9633, 0.4738], ["In", 0.7385, 0.267, 0.4785], ["Ga", 0.532, 0.5176, 0.4679], ["In", 0.7449, 0.7272, 0.492], ["As", 0.1229, 0.3707, 0.4236], ["As", 0.3894, 0.1302, 0.4329], ["As", 0.1156, 0.8776, 0.4252], ["As", 0.3848, 0.6333, 0.43], ["As", 0.6248, 0.3773, 0.421], ["As", 0.8714, 0.1439, 0.4252], ["As", 0.6233, 0.8616, 0.4328], ["As", 0.879, 0.6354, 0.4272], ["Ga", 0.0006, 0.2492, 0.3773], ["In", 0.2547, 0.0087, 0.3808], ["Ga", 0.9989, 0.7491, 0.3788], ["In", 0.2571, 0.5085, 0.3792], ["Ga", 0.5021, 0.2475, 0.3796], ["In", 0.7437, 0.9968, 0.3808], ["Ga", 0.5018, 0.7503, 0.3811], ["In", 0.7585, 0.5077, 0.3778], ["As", 0.1151, 0.125, 0.3319], ["As", 0.385, 0.375, 0.3319], ["As", 0.1151, 0.625, 0.3319], ["As", 0.385, 0.875, 0.3319], ["As", 0.6151, 0.125, 0.3319], ["As", 0.885, 0.375, 0.3319], ["As", 0.6151, 0.625, 0.3319], ["As", 0.885, 0.875, 0.3319], ["Ga", 0.0, 0.0, 0.2845], ["In", 0.25, 0.25, 0.2845], ["Ga", 0.0, 0.5, 0.2845], ["In", 0.25, 0.75, 0.2845], ["Ga", 0.5, 0.0, 0.2845], ["In", 0.75, 0.25, 0.2845], ["Ga", 0.5, 0.5, 0.2845], ["In", 0.75, 0.75, 0.2845], ["As", 0.1151, 0.375, 0.2371], ["As", 0.385, 0.125, 0.2371], ["As", 0.1151, 0.875, 0.2371], ["As", 0.385, 0.625, 0.2371], ["As", 0.6151, 0.375, 0.2371], ["As", 0.885, 0.125, 0.2371], ["As", 0.6151, 0.875, 0.2371], ["As", 0.885, 0.625, 0.2371], ["Ga", 0.0, 0.25, 0.1897], ["In", 0.25, 0.0, 0.1897], ["Ga", 0.0, 0.75, 0.1897], ["In", 0.25, 0.5, 0.1897], ["Ga", 0.5, 0.25, 0.1897], ["In", 0.75, 0.0, 0.1897], ["Ga", 0.5, 0.75, 0.1897], ["In", 0.75, 0.5, 0.1897], ["As", 0.1151, 0.125, 0.1423], ["As", 0.385, 0.375, 0.1423], ["As", 0.1151, 0.625, 0.1423], ["As", 0.385, 0.875, 0.1423], ["As", 0.6151, 0.125, 0.1423], ["As", 0.885, 0.375, 0.1423], ["As", 0.6151, 0.625, 0.1423], ["As", 0.885, 0.875, 0.1423], ["Ga", 0.0046, 0.9938, 0.0923], ["In", 0.2439, 0.2564, 0.0953], ["Ga", 0.0029, 0.499, 0.0943], ["In", 0.2412, 0.759, 0.0921], ["Ga", 0.5001, 0.0014, 0.0953], ["In", 0.756, 0.2465, 0.092], ["Ga", 0.5041, 0.4978, 0.0958], ["In", 0.7471, 0.7549, 0.0962], ["As", 0.12, 0.3807, 0.0424], ["As", 0.3767, 0.1249, 0.0506], ["As", 0.1057, 0.8709, 0.0401], ["As", 0.3835, 0.6195, 0.0503], ["As", 0.6213, 0.3845, 0.0452], ["As", 0.8841, 0.1107, 0.0442], ["As", 0.6199, 0.8833, 0.047], ["As", 0.8675, 0.6131, 0.0529], ["Ga", 0.0277, 0.2193, 0.0037], ["In", 0.2513, 0.0027, 0.998], ["Ga", 0.9044, 0.7424, 0.9944], ["In", 0.2683, 0.4995, 0.9943], ["Ga", 0.4744, 0.2717, 0.0111], ["In", 0.7383, 0.9958, 0.9866], ["Ga", 0.4888, 0.7557, 0.0079], ["In", 0.7241, 0.5339, 0.9906], ["O", 0.6321, 0.5043, 0.9328], ["Be", 0.535, 0.5939, 0.9165], ["Be", 0.2408, 0.8171, 0.8822], ["O", 0.5304, 0.0002, 0.5302], ["O", 0.5516, 0.73, 0.7289], ["O", 0.9915, 0.1694, 0.6129], ["O", 0.1809, 0.7408, 0.6261], ["Be", 0.3093, 0.114, 0.5748], ["O", 0.6474, 0.4499, 0.8463], ["Be", 0.4734, 0.7973, 0.6383], ["Hf", 0.159, 0.8841, 0.591], ["O", 0.8837, 0.5151, 0.9587], ["O", 0.1701, 0.1478, 0.8803], ["O", 0.5747, 0.5243, 0.6945], ["O", 0.0486, 0.8633, 0.7045], ["Be", 0.6217, 0.2624, 0.7663], ["Hf", 0.9424, 0.0138, 0.628], ["Be", 0.6571, 0.4328, 0.7112], ["O", 0.456, 0.3975, 0.4959], ["O", 0.3238, 0.0208, 0.9314], ["O", 0.1148, 0.3124, 0.6574], ["O", 0.2085, 0.4414, 0.7169], ["O", 0.0739, 0.5357, 0.6602], ["O", 0.1409, 0.8296, 0.9139], ["O", 0.9843, 0.053, 0.912], ["O", 0.6127, 0.9133, 0.9375], ["O", 0.6552, 0.3225, 0.6811], ["O", 0.6365, 0.2109, 0.5321], ["Be", 0.3097, 0.6314, 0.9047], ["O", 0.8695, 0.7114, 0.7992], ["O", 0.7617, 0.0001, 0.6116], ["O", 0.5737, 0.8926, 0.6473], ["Be", 0.4679, 0.2134, 0.8007], ["Hf", 0.3716, 0.1018, 0.7309], ["O", 0.7164, 0.7236, 0.6702], ["Be", 0.9491, 0.3659, 0.5496], ["O", 0.9488, 0.6267, 0.6016], ["Be", 0.642, 0.5853, 0.8434], ["Be", 0.0033, 0.5112, 0.6161], ["O", 0.7432, 0.2389, 0.6083], ["O", 0.6111, 0.4009, 0.7611], ["O", 0.5079, 0.205, 0.9567], ["O", 0.9011, 0.9306, 0.7707], ["O", 0.6073, 0.2195, 0.8167], ["Hf", 0.4124, 0.9025, 0.8092], ["O", 0.1088, 0.9774, 0.6424], ["O", 0.3492, 0.7626, 0.9006], ["Be", 0.6899, 0.4622, 0.7969], ["O", 0.2232, 0.1791, 0.6025], ["Hf", 0.9666, 0.8757, 0.9104], ["Hf", 0.8701, 0.1885, 0.9068], ["O", 0.5497, 0.8108, 0.8], ["Be", 0.6937, 0.1191, 0.6227], ["Hf", 0.8552, 0.5891, 0.7566], ["Hf", 0.4531, 0.5052, 0.6466], ["Be", 0.9258, 0.5973, 0.92], ["O", 0.4957, 0.2166, 0.7501], ["O", 0.6375, 0.5926, 0.4979], ["Be", 0.045, 0.5881, 0.7059], ["Be", 0.8899, 0.3943, 0.9465], ["Be", 0.7706, 0.9446, 0.7732], ["Hf", 0.7322, 0.9046, 0.6744], ["O", 0.6037, 0.6679, 0.8771], ["O", 0.3302, 0.3833, 0.6154], ["O", 0.1829, 0.3509, 0.8361], ["O", 0.3869, 0.869, 0.9884], ["Hf", 0.135, 0.4242, 0.7758], ["O", 0.9441, 0.2811, 0.9583], ["Be", 0.1122, 0.2577, 0.86], ["O", 0.2236, 0.6186, 0.9461], ["Hf", 0.7767, 0.3854, 0.6406], ["Hf", 0.3338, 0.4326, 0.8529], ["O", 0.9703, 0.4849, 0.5207], ["Hf", 0.8807, 0.3301, 0.74], ["O", 0.3797, 0.3669, 0.9746], ["O", 0.4353, 0.346, 0.8124], ["O", 0.0817, 0.5626, 0.8068], ["O", 0.4076, 0.1327, 0.6679], ["Hf", 0.445, 0.8815, 0.9285], ["Be", 0.5929, 0.703, 0.7765], ["O", 0.0736, 0.3086, 0.5557], ["Hf", 0.7909, 0.6885, 0.611], ["Be", 0.5378, 0.1308, 0.5514], ["O", 0.8993, 0.7378, 0.5318], ["Hf", 0.2817, 0.2641, 0.6567], ["O", 0.3712, 0.2787, 0.891], ["O", 0.7928, 0.8968, 0.8869], ["O", 0.4573, 0.9481, 0.7445], ["O", 0.2398, 0.2073, 0.7234], ["O", 0.4482, 0.8421, 0.5871], ["Be", 0.4177, 0.7095, 0.7247], ["Be", 0.6852, 0.4142, 0.901], ["O", 0.2999, 0.5001, 0.7915], ["Be", 0.5983, 0.6614, 0.6832], ["O", 0.2879, 0.5859, 0.6543], ["O", 0.0593, 0.0693, 0.723], ["O", 0.8742, 0.934, 0.4984], ["O", 0.3703, 0.8707, 0.5003], ["O", 0.1532, 0.7726, 0.5403], ["Be", 0.5684, 0.8637, 0.7475], ["Be", 0.1314, 0.7122, 0.9407], ["O", 0.7505, 0.708, 0.9743], ["O", 0.8715, 0.0081, 0.6882], ["O", 0.7345, 0.1436, 0.9457], ["O", 0.2618, 0.8371, 0.833], ["O", 0.9365, 0.3961, 0.6094], ["Be", 0.4263, 0.2976, 0.9365], ["O", 0.9969, 0.925, 0.5725], ["O", 0.5266, 0.4466, 0.594], ["O", 0.0412, 0.2781, 0.7603], ["Hf", 0.4213, 0.3577, 0.5586], ["O", 0.384, 0.5823, 0.7247], ["O", 0.4447, 0.9703, 0.8678], ["O", 0.2858, 0.9844, 0.5678], ["Be", 0.9237, 0.8684, 0.5356], ["O", 0.8404, 0.6791, 0.8909], ["O", 0.2582, 0.9735, 0.7155], ["Be", 0.385, 0.9055, 0.5493], ["O", 0.9502, 0.6829, 0.7114], ["O", 0.7008, 0.7848, 0.5674], ["Hf", 0.6027, 0.918, 0.5828], ["O", 0.7418, 0.2223, 0.7463], ["O", 0.1201, 0.6155, 0.4844], ["Be", 0.936, 0.4018, 0.8755], ["O", 0.5271, 0.7113, 0.9498], ["O", 0.6481, 0.1002, 0.6737], ["Be", 0.6229, 0.2069, 0.9337], ["Be", 0.9578, 0.7915, 0.6815], ["Be", 0.1217, 0.4248, 0.6799], ["Hf", 0.3372, 0.1141, 0.8782], ["O", 0.7868, 0.1225, 0.8581], ["O", 0.3768, 0.1045, 0.8084], ["Be", 0.1303, 0.9746, 0.6964], ["Be", 0.0781, 0.7611, 0.733], ["O", 0.2224, 0.6024, 0.8617], ["O", 0.4116, 0.5373, 0.8959], ["O", 0.9977, 0.5154, 0.8846], ["Be", 0.1725, 0.5947, 0.6266], ["O", 0.1324, 0.1338, 0.9703], ["Be", 0.3401, 0.874, 0.7201], ["O", 0.999, 0.7045, 0.9459], ["O", 0.9751, 0.8254, 0.8498], ["O", 0.6911, 0.9037, 0.7363], ["Be", 0.7399, 0.2499, 0.5597], ["Be", 0.0964, 0.5558, 0.8567], ["O", 0.4064, 0.3689, 0.6909], ["Be", 0.6016, 0.3212, 0.8503], ["Be", 0.1035, 0.1082, 0.9232], ["Be", 0.1099, 0.1803, 0.7349], ["O", 0.8829, 0.8276, 0.6436], ["O", 0.6666, 0.6031, 0.7923], ["O", 0.6186, 0.2946, 0.8972], ["Hf", 0.2128, 0.6924, 0.7971], ["O", 0.5099, 0.669, 0.6426], ["O", 0.1625, 0.6526, 0.7258], ["Hf", 0.0378, 0.6375, 0.543], ["O", 0.2668, 0.3921, 0.5322], ["O", 0.8363, 0.3024, 0.5331], ["O", 0.8777, 0.8862, 0.9681], ["Be", 0.6966, 0.1227, 0.8222], ["O", 0.0828, 0.7862, 0.7812], ["O", 0.9871, 0.2817, 0.8669], ["Be", 0.6846, 0.205, 0.6997], ["O", 0.1313, 0.525, 0.584], ["O", 0.7387, 0.5329, 0.6158], ["O", 0.3692, 0.7932, 0.6803], ["O", 0.7879, 0.4727, 0.7091], ["Be", 0.5278, 0.0998, 0.6501], ["O", 0.3388, 0.7771, 0.7609], ["O", 0.7015, 0.9958, 0.8106], ["Be", 0.9861, 0.2866, 0.6399], ["Be", 0.0992, 0.2141, 0.588], ["Be", 0.8848, 0.7275, 0.8482], ["Hf", 0.6976, 0.7668, 0.9177], ["Be", 0.1581, 0.4081, 0.5582], ["Be", 0.2594, 0.567, 0.7068], ["Be", 0.2822, 0.7201, 0.6559], ["Be", 0.7654, 0.9881, 0.8546], ["O", 0.8972, 0.2917, 0.6788], ["Hf", 0.4383, 0.431, 0.7479], ["O", 0.8242, 0.4409, 0.79], ["O", 0.4106, 0.186, 0.5552], ["O", 0.9948, 0.4845, 0.7374], ["O", 0.8223, 0.3711, 0.9017], ["Be", 0.9576, 0.9841, 0.7286], ["O", 0.5667, 0.0932, 0.6016], ["Be", 0.9628, 0.8318, 0.7979]]}, "structure_after_r2scan": {"lattice_angstrom": [[11.782, 0.0, 0.0], [0.0, 11.782, 0.0], [0.0, 0.0, 31.056]], "sites_fractional": [["Ga", 0.9599, 0.9869, 0.4572], ["In", 0.2925, 0.31, 0.4711], ["Ga", 0.0147, 0.5056, 0.4625], ["In", 0.234, 0.7507, 0.4791], ["Ga", 0.4758, 0.9576, 0.4752], ["In", 0.7309, 0.2636, 0.479], ["Ga", 0.5269, 0.5151, 0.4678], ["In", 0.7443, 0.7156, 0.4867], ["As", 0.1204, 0.3662, 0.423], ["As", 0.3886, 0.1269, 0.4338], ["As", 0.1121, 0.8765, 0.4259], ["As", 0.3819, 0.6328, 0.4302], ["As", 0.6207, 0.3756, 0.4212], ["As", 0.8689, 0.1447, 0.4255], ["As", 0.6208, 0.8584, 0.4328], ["As", 0.881, 0.6305, 0.4255], ["Ga", 0.9977, 0.2472, 0.3766], ["In", 0.2533, 0.0068, 0.3813], ["Ga", 0.9988, 0.7494, 0.3783], ["In", 0.2548, 0.5066, 0.3795], ["Ga", 0.4997, 0.2452, 0.3795], ["In", 0.7424, 0.9953, 0.3813], ["Ga", 0.5, 0.7487, 0.3809], ["In", 0.7554, 0.504, 0.3774], ["As", 0.1151, 0.125, 0.3319], ["As", 0.385, 0.375, 0.3319], ["As", 0.1151, 0.625, 0.3319], ["As", 0.385, 0.875, 0.3319], ["As", 0.6151, 0.125, 0.3319], ["As", 0.885, 0.375, 0.3319], ["As", 0.6151, 0.625, 0.3319], ["As", 0.885, 0.875, 0.3319], ["Ga", 0.0, 0.0, 0.2845], ["In", 0.25, 0.25, 0.2845], ["Ga", 0.0, 0.5, 0.2845], ["In", 0.25, 0.75, 0.2845], ["Ga", 0.5, 0.0, 0.2845], ["In", 0.75, 0.25, 0.2845], ["Ga", 0.5, 0.5, 0.2845], ["In", 0.75, 0.75, 0.2845], ["As", 0.1151, 0.375, 0.2371], ["As", 0.385, 0.125, 0.2371], ["As", 0.1151, 0.875, 0.2371], ["As", 0.385, 0.625, 0.2371], ["As", 0.6151, 0.375, 0.2371], ["As", 0.885, 0.125, 0.2371], ["As", 0.6151, 0.875, 0.2371], ["As", 0.885, 0.625, 0.2371], ["Ga", 0.0, 0.25, 0.1897], ["In", 0.25, 0.0, 0.1897], ["Ga", 0.0, 0.75, 0.1897], ["In", 0.25, 0.5, 0.1897], ["Ga", 0.5, 0.25, 0.1897], ["In", 0.75, 0.0, 0.1897], ["Ga", 0.5, 0.75, 0.1897], ["In", 0.75, 0.5, 0.1897], ["As", 0.1151, 0.125, 0.1423], ["As", 0.385, 0.375, 0.1423], ["As", 0.1151, 0.625, 0.1423], ["As", 0.385, 0.875, 0.1423], ["As", 0.6151, 0.125, 0.1423], ["As", 0.885, 0.375, 0.1423], ["As", 0.6151, 0.625, 0.1423], ["As", 0.885, 0.875, 0.1423], ["Ga", 0.0034, 0.993, 0.0922], ["In", 0.2435, 0.2558, 0.0953], ["Ga", 0.0021, 0.4982, 0.0947], ["In", 0.2414, 0.7588, 0.0926], ["Ga", 0.5008, 0.9991, 0.0958], ["In", 0.7576, 0.2447, 0.0926], ["Ga", 0.5031, 0.4982, 0.0964], ["In", 0.7495, 0.7524, 0.0961], ["As", 0.1133, 0.377, 0.0431], ["As", 0.3759, 0.12, 0.0522], ["As", 0.1024, 0.8657, 0.0407], ["As", 0.3791, 0.6159, 0.0513], ["As", 0.623, 0.3846, 0.047], ["As", 0.8788, 0.1054, 0.0445], ["As", 0.6166, 0.8775, 0.0473], ["As", 0.8652, 0.6065, 0.0524], ["Ga", 0.0215, 0.2144, 0.0043], ["In", 0.2481, 0.999, 0.0002], ["Ga", 0.8993, 0.7325, 0.9936], ["In", 0.2591, 0.4984, 0.9962], ["Ga", 0.475, 0.2704, 0.016], ["In", 0.7344, 0.9855, 0.987], ["Ga", 0.4847, 0.7492, 0.0086], ["In", 0.7186, 0.5252, 0.9891], ["O", 0.6239, 0.4923, 0.9321], ["Be", 0.5244, 0.5815, 0.9166], ["Be", 0.2333, 0.8065, 0.8823], ["O", 0.5357, 0.996, 0.5297], ["O", 0.5392, 0.7219, 0.7303], ["O", 0.9834, 0.1645, 0.6134], ["O", 0.172, 0.7334, 0.6278], ["Be", 0.3003, 0.105, 0.5738], ["O", 0.6426, 0.44, 0.8471], ["Be", 0.4661, 0.7906, 0.6387], ["Hf", 0.1481, 0.8766, 0.5926], ["O", 0.8797, 0.5092, 0.958], ["O", 0.1588, 0.1331, 0.8815], ["O", 0.557, 0.5147, 0.6977], ["O", 0.0384, 0.8574, 0.7051], ["Be", 0.6177, 0.2551, 0.7669], ["Hf", 0.9319, 0.0089, 0.6283], ["Be", 0.6498, 0.4259, 0.7115], ["O", 0.4481, 0.3953, 0.495], ["O", 0.3204, 0.0173, 0.9341], ["O", 0.1074, 0.3077, 0.6572], ["O", 0.1983, 0.4367, 0.7169], ["O", 0.0641, 0.5307, 0.6608], ["O", 0.1347, 0.8259, 0.9145], ["O", 0.9732, 0.0492, 0.9147], ["O", 0.6059, 0.9011, 0.938], ["O", 0.6444, 0.3176, 0.6808], ["O", 0.625, 0.2119, 0.5333], ["Be", 0.2999, 0.6255, 0.9043], ["O", 0.8634, 0.7004, 0.7995], ["O", 0.7524, 0.9943, 0.6124], ["O", 0.5643, 0.886, 0.6481], ["Be", 0.4682, 0.1972, 0.8037], ["Hf", 0.3615, 0.0983, 0.7318], ["O", 0.7057, 0.715, 0.6737], ["Be", 0.9417, 0.361, 0.5486], ["O", 0.9374, 0.6206, 0.6009], ["Be", 0.6343, 0.5747, 0.8444], ["Be", 0.9959, 0.5068, 0.6159], ["O", 0.7348, 0.2306, 0.609], ["O", 0.6068, 0.3924, 0.7625], ["O", 0.5042, 0.207, 0.9606], ["O", 0.891, 0.9207, 0.7711], ["O", 0.611, 0.2008, 0.8142], ["Hf", 0.4037, 0.902, 0.8102], ["O", 0.0984, 0.972, 0.6436], ["O", 0.3434, 0.7556, 0.9013], ["Be", 0.6837, 0.4532, 0.7983], ["O", 0.2145, 0.1707, 0.6018], ["Hf", 0.9611, 0.8731, 0.9118], ["Hf", 0.8572, 0.1846, 0.9075], ["O", 0.5384, 0.8055, 0.8004], ["Be", 0.6838, 0.1116, 0.6229], ["Hf", 0.8438, 0.5814, 0.7557], ["Hf", 0.4452, 0.4972, 0.6439], ["Be", 0.9174, 0.5887, 0.9179], ["O", 0.4769, 0.2258, 0.7532], ["O", 0.6319, 0.589, 0.4988], ["Be", 0.0374, 0.5801, 0.7076], ["Be", 0.8869, 0.3884, 0.9459], ["Be", 0.7609, 0.9316, 0.7741], ["Hf", 0.7219, 0.8975, 0.6753], ["O", 0.588, 0.6562, 0.877], ["O", 0.3225, 0.3765, 0.6133], ["O", 0.1778, 0.3364, 0.8402], ["O", 0.3833, 0.8635, 0.9898], ["Hf", 0.1384, 0.4049, 0.7769], ["O", 0.9384, 0.275, 0.9587], ["Be", 0.1026, 0.2439, 0.8613], ["O", 0.2139, 0.6122, 0.9461], ["Hf", 0.7695, 0.3778, 0.6407], ["Hf", 0.3345, 0.4037, 0.8574], ["O", 0.9643, 0.4797, 0.5201], ["Hf", 0.8757, 0.3241, 0.7409], ["O", 0.371, 0.3621, 0.9824], ["O", 0.454, 0.3088, 0.833], ["O", 0.0954, 0.5477, 0.805], ["O", 0.4008, 0.1295, 0.669], ["Hf", 0.4384, 0.8736, 0.9296], ["Be", 0.5816, 0.6958, 0.778], ["O", 0.0658, 0.304, 0.556], ["Hf", 0.78, 0.6805, 0.6139], ["Be", 0.531, 0.1242, 0.5514], ["O", 0.8935, 0.7357, 0.5286], ["Hf", 0.2732, 0.2582, 0.6551], ["O", 0.345, 0.2677, 0.9018], ["O", 0.7864, 0.8832, 0.8898], ["O", 0.4501, 0.9449, 0.7437], ["O", 0.2291, 0.2021, 0.7235], ["O", 0.4399, 0.8341, 0.5877], ["Be", 0.4051, 0.7034, 0.7267], ["Be", 0.6787, 0.4034, 0.8991], ["O", 0.3142, 0.437, 0.7915], ["Be", 0.5858, 0.6551, 0.6853], ["O", 0.281, 0.5785, 0.6559], ["O", 0.0498, 0.0609, 0.7245], ["O", 0.8735, 0.9413, 0.5], ["O", 0.3664, 0.8651, 0.5016], ["O", 0.1459, 0.7668, 0.5417], ["Be", 0.5569, 0.8565, 0.7485], ["Be", 0.1222, 0.7059, 0.9397], ["O", 0.7452, 0.6998, 0.9738], ["O", 0.8623, 0.0011, 0.6889], ["O", 0.7271, 0.1349, 0.9477], ["O", 0.2529, 0.8387, 0.8339], ["O", 0.9286, 0.3917, 0.6101], ["Be", 0.4076, 0.2876, 0.9447], ["O", 0.9864, 0.9161, 0.5744], ["O", 0.52, 0.4383, 0.5924], ["O", 0.0339, 0.2684, 0.7611], ["Hf", 0.4164, 0.3476, 0.5565], ["O", 0.3668, 0.5781, 0.7321], ["O", 0.436, 0.9648, 0.8696], ["O", 0.2758, 0.9749, 0.5689], ["Be", 0.9162, 0.8655, 0.5353], ["O", 0.8243, 0.6597, 0.8889], ["O", 0.2494, 0.9697, 0.7159], ["Be", 0.3711, 0.8921, 0.5508], ["O", 0.9428, 0.6765, 0.7122], ["O", 0.6943, 0.7788, 0.5725], ["Hf", 0.5955, 0.9117, 0.5829], ["O", 0.7349, 0.2164, 0.7446], ["O", 0.117, 0.6098, 0.4856], ["Be", 0.9311, 0.3941, 0.8742], ["O", 0.5204, 0.6994, 0.9508], ["O", 0.639, 0.0946, 0.6741], ["Be", 0.6159, 0.2009, 0.9356], ["Be", 0.9497, 0.7842, 0.6819], ["Be", 0.112, 0.4196, 0.6802], ["Hf", 0.3261, 0.1057, 0.8813], ["O", 0.7859, 0.1053, 0.8586], ["O", 0.3726, 0.0921, 0.8078], ["Be", 0.1211, 0.9685, 0.6971], ["Be", 0.0657, 0.7539, 0.7332], ["O", 0.2111, 0.6171, 0.8613], ["O", 0.3976, 0.5261, 0.8968], ["O", 0.9936, 0.5088, 0.8821], ["Be", 0.1639, 0.5889, 0.6278], ["O", 0.1265, 0.1277, 0.9719], ["Be", 0.3335, 0.8717, 0.7204], ["O", 0.9889, 0.6981, 0.9432], ["O", 0.9639, 0.8152, 0.8512], ["O", 0.6804, 0.8949, 0.7372], ["Be", 0.7303, 0.246, 0.5604], ["Be", 0.095, 0.5514, 0.8556], ["O", 0.3957, 0.3643, 0.6876], ["Be", 0.5839, 0.3044, 0.8501], ["Be", 0.0926, 0.1015, 0.9253], ["Be", 0.1007, 0.172, 0.7351], ["O", 0.8718, 0.8195, 0.6454], ["O", 0.6566, 0.5957, 0.7932], ["O", 0.6217, 0.2777, 0.8963], ["Hf", 0.2023, 0.6972, 0.7971], ["O", 0.5012, 0.6611, 0.6437], ["O", 0.1534, 0.6499, 0.7259], ["Hf", 0.0281, 0.6333, 0.5426], ["O", 0.26, 0.3833, 0.5321], ["O", 0.8272, 0.2987, 0.5343], ["O", 0.8779, 0.8798, 0.9704], ["Be", 0.697, 0.1063, 0.8225], ["O", 0.0709, 0.7826, 0.7816], ["O", 0.9785, 0.2722, 0.8666], ["Be", 0.6784, 0.2002, 0.6987], ["O", 0.1228, 0.5202, 0.5848], ["O", 0.7257, 0.5254, 0.6188], ["O", 0.3604, 0.7864, 0.6815], ["O", 0.7778, 0.467, 0.7088], ["Be", 0.519, 0.0941, 0.6505], ["O", 0.3288, 0.7783, 0.7616], ["O", 0.6957, 0.9781, 0.8129], ["Be", 0.9788, 0.2821, 0.64], ["Be", 0.0906, 0.2077, 0.5875], ["Be", 0.8749, 0.7161, 0.8489], ["Hf", 0.6865, 0.7518, 0.9176], ["Be", 0.1521, 0.403, 0.5585], ["Be", 0.2497, 0.5613, 0.7087], ["Be", 0.2736, 0.7129, 0.6575], ["Be", 0.76, 0.9731, 0.8568], ["O", 0.8907, 0.2873, 0.6795], ["Hf", 0.4382, 0.4217, 0.7436], ["O", 0.8173, 0.4341, 0.7903], ["O", 0.4018, 0.1752, 0.5544], ["O", 0.9864, 0.4778, 0.7387], ["O", 0.8184, 0.3659, 0.9017], ["Be", 0.9486, 0.9742, 0.729], ["O", 0.5574, 0.0873, 0.6022], ["Be", 0.951, 0.8237, 0.7993]]}, "definitions": "The barrier for holes is the channel's valence edge less the insulator's, and that for electrons is the insulator's conduction edge less the channel's. By our own rule, the glass's valence edge passes over one filled level for every 20 anions, which in oxides usually puts it 0.2 to 0.7 eV under the highest, and with nitrogen can put it further. Its conduction edge passes over up to as many empty levels that are spread over fewer than ten atoms.", "run_times": ["r²SCAN and HSE06 on the channel's crystal in our DFT code (8 atoms): 279 s on 16 vCPUs (AMD EPYC).", "melt, quench and vibrations of the glass with PET-MAD, 6 runs (124 atoms): 1,548 to 3,564 s each on 4 vCPUs (AMD EPYC, Intel Xeon).", "r²SCAN relaxation of the glass in our DFT code, 6 runs (124 atoms): 141 to 421 s each on 16 vCPUs (AMD EPYC, Intel Xeon).", "levels of the glass in our DFT code, once with HSE06 and twice with dielectric-dependent PBE0, 6 runs (124 atoms): 295 to 444 s each on 16 vCPUs (AMD EPYC).", "melt and quench of the insulator on the channel with PET-MAD, 10 runs (275 atoms): 703 to 1,201 s each on 16 vCPUs (AMD EPYC, Intel Xeon).", "r²SCAN relaxation of the stack in our DFT code, 10 runs (275 atoms): 259 to 824 s each on 16 vCPUs (AMD EPYC, Intel Xeon)."]}